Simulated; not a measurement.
{"property": "how strain changes a point defect's energies", "host": "L1₂ Al3Sc", "formula": "Al3Sc", "defect": "Fe on a site of Al", "symbol": "Fe_Al", "method": "Plane-wave PAW DFT, in a supercell of 108 sites with 6×6×6 k-points, Methfessel–Paxton smearing of 0.2 eV and the defect's own symmetry, at 0 K and without vibrations, dispersion or spin–orbit coupling. It started on that site and was rattled and relaxed, and no other site was searched. PBEsol relaxed the atoms to 0.005 eV/Å without strain, and to 0.01 at each strain of the series. r²SCAN and RPBE each moved the atoms again, without strain. Each method has its own lattice and elastic constants, and its cutoff's middle is 390 eV in PBEsol, 570 eV in r²SCAN and 390 eV in RPBE. Each relaxed cell was searched for lower electronic states of that symmetry. A strained one starts from the unstrained structure and magnetic order, so another form may come lower under strain. Dipoles come from the stress less the perfect supercell's, averaged over the defect's own symmetry.", "known_error": "On about 4×4×4 k-points the main method (PBEsol, or RPBE in Fe, Co and Ni) missed 63 measured volumes of solutes and vacancies in elemental metals by just over 25% of their mean size on average, with every clear sign right, which narrowly fails a mark that was set beforehand. It was worst in iron and for both vacancies that were checked, whose contractions came out about twice the measured ones. No compound was checked. The series' departures from straight lines depend on the k-mesh, and are unsure.", "definitions": "Strain and stress are positive in tension. The conventional cell's a lies along x and its b in the plane of x and y, and tensors are listed as xx, yy, zz, yz, xz and xy. The elastic dipole is minus the formation energy's slope in the strain, with the atoms' chemical potentials fixed. The relaxation volume is that energy's slope in the pressure, where 1 Å³ is 6.24 meV/GPa. It's the crystal's change of volume at a fixed number of sites. An atom's listed neighbours are only its nearest, and may leave out bonds that are over about a tenth longer. Under biaxial strain the crystal is a film on the named plane with a free face, and under uniaxial stress a bar along the named direction with free sides, both by linear elasticity. Slopes are for the printed orientation under each equivalent plane or direction. The series takes at each sign the one that lowers the energy most, as if the defect could turn.", "notes": [], "host_crystal": {"space_group": "Pm-3m", "a_b_c_Å": {"PBEsol": [4.071, 4.071, 4.071], "r²SCAN": [4.086, 4.086, 4.086], "RPBE": [4.138, 4.138, 4.138]}, "volume_per_atom_Å3": {"PBEsol": 16.87, "r²SCAN": 17.06, "RPBE": 17.71}, "bulk_modulus_GPa": {"PBEsol": 92, "r²SCAN": 94, "RPBE": 83}, "elastic_constants_in_PBEsol_GPa": {"C11": 192, "C12": 42, "C44": 78}}, "structure_in_PBEsol": {"point_group_within_0.04_Å": "4/mmm", "in_words": "One Fe has 8 Al at 2.75 Å and 4 Sc at 2.90 Å, and lies on a site of Al, which in the perfect crystal has 12 neighbours at a mean 2.88 Å. The largest moments, in μB, are 1.79 on Fe.", "nearest_atoms_Å": ["Fe 0.00 0.00 0.00", "Al 1.95 -1.94 0.00", "Al 1.95 0.00 -1.94", "Al 1.95 0.00 1.94", "Al -1.95 -1.94 0.00", "Al -1.95 0.00 -1.94", "Al 1.95 1.94 0.00", "Al -1.95 0.00 1.94", "Al -1.95 1.94 0.00", "Sc 0.00 -2.05 -2.05", "Sc 0.00 -2.05 2.05", "Sc 0.00 2.05 -2.05", "Sc 0.00 2.05 2.05"]}, "change_in_the_cell's_moment_μB": {"PBEsol": 1.6, "r²SCAN": 2.3, "RPBE": 1.9}, "guest's_moment_μB": {"PBEsol": 1.8, "r²SCAN": 2.5, "RPBE": 2.1}, "Bader_charges_and_volumes_in_PBEsol": "Fe -0.96 e and 18.5 Å³; the perfect host's Al -0.36 e and 18.4 Å³; the perfect host's Sc +1.09 e and 12.2 Å³", "elastic_dipole_eV": {"PBEsol": [-2.6, -3.0, -3.0, 0.0, 0.0, 0.0], "r²SCAN": [-0.7, -2.1, -2.1, 0.0, 0.0, 0.0], "RPBE": [-1.4, -2.3, -2.3, 0.0, 0.0, 0.0]}, "relaxation_volume_Å3": {"PBEsol": -5.0, "r²SCAN": -2.7, "RPBE": -3.9}, "slopes_of_the_formation_energy": {"meV_per_%_of_biaxial_strain": {"(0 0 1), (0 1 0)": {"PBEsol": 43, "r²SCAN": 19, "RPBE": 28}, "(1 0 0)": {"PBEsol": 48, "r²SCAN": 38, "RPBE": 41}}, "meV_per_%_of_strain_under_uniaxial_stress": {"[1 0 0]": {"PBEsol": 15, "r²SCAN": 0, "RPBE": 6}, "[0 1 0], [0 0 1]": {"PBEsol": 20, "r²SCAN": 16, "RPBE": 17}}}, "agreement_of_the_methods": "Each of the defect's volumes and slopes has 3 methods. Of the 5 that aren't close to zero, they differ on the sign of 1 (the uniaxial slope for the defect on [1 0 0]), and their range is a median 45% of the largest size.", "series_in_PBEsol": {"hydrostatic_pressure": {"volume_change_%": [-1.5, 0.0, 1.5], "pressure_GPa": [1.42, 0.0, -1.33], "defect": {"change_in_formation_energy_meV": [-43, 0, 42], "mean_distance_from_Fe_to_its_8_nearest_Al_Å": [2.74, 2.752, 2.764]}}, "biaxial_strain_on_(0 0 1)_unless_another_is_named": {"strain_%": [-2.0, -1.0, 0.0, 1.0, 2.0], "stress_GPa": [-4.75, -2.26, 0.0, 2.05, 3.88], "volume_change_per_unit_strain": 1.56, "defect": {"plane": ["(1 0 0)", "(1 0 0)", null, "(0 0 1)", "(0 0 1)"], "change_in_formation_energy_meV": [-112, -52, 0, 39, 73], "mean_distance_from_Fe_to_its_8_nearest_Al_Å": [2.752, 2.751, 2.752, 2.77, 2.789]}}, "uniaxial_stress_along_[1 0 0]_unless_another_is_named": {"strain_%": [-1.0, 0.0, 1.0], "stress_GPa": [-1.79, 0.0, 1.74], "volume_change_per_unit_strain": 0.64, "defect": {"direction": ["[0 1 0]", null, "[1 0 0]"], "change_in_formation_energy_meV": [-22, 0, 14], "mean_distance_from_Fe_to_its_8_nearest_Al_Å": [2.752, 2.752, 2.767]}}}, "run_times": ["PBEsol relaxation, in the DFT code (108 atoms): 77 s on 32 vCPUs (Intel Xeon).", "PBEsol relaxation and search for lower states of the perfect supercell, in the DFT code (108 atoms): 32 s on 32 vCPUs (AMD EPYC).", "PBEsol relaxation and search for lower states, in the DFT code (108 atoms): 466 s on 32 vCPUs (Intel Xeon).", "PBEsol relaxations and searches for lower states under strain of the perfect supercell, in the DFT code, 5 runs (108 atoms): 64 to 221 s each on 32 vCPUs (AMD EPYC).", "PBEsol relaxations and searches for lower states under strain, in the DFT code, 3 runs (108 atoms): 295 to 2,056 s each on 32 vCPUs (AMD EPYC, AMD EPYC 9755, Intel Xeon).", "r²SCAN relaxation and search for lower states of the perfect supercell, in the DFT code (108 atoms): 53 s on 32 vCPUs (AMD EPYC).", "r²SCAN relaxation and search for lower states, in the DFT code (108 atoms): 642 s on 32 vCPUs (Intel Xeon).", "RPBE relaxation and search for lower states of the perfect supercell, in the DFT code (108 atoms): 46 s on 32 vCPUs (AMD EPYC).", "RPBE relaxation and search for lower states, in the DFT code (108 atoms): 380 s on 32 vCPUs (Intel Xeon)."]}